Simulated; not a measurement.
{"formula": "Ga2AsP", "space_group": "R3m", "property": "point defect", "of": {"defect": "O on As's site"}, "method": {"name": "r²SCAN supercell at one k-point, searched from several starting structures in PBEsol, corrected for its size, and set against HSE06's band edges", "program": "VASP 6.6.1, with our DFT code for the band edges and the permittivity, and pydefect 0.10.1 for the correction", "known_error": "Twenty donors' levels were 0.15 eV from measured ones on average, but the seven deeper than 0.1 eV were 0.4 off and the worst 1.4; formation energies were 0.5 eV off for Schottky and Frenkel pairs, nearly all in halides, and a like calculation of neutral oxygen vacancies was 0.8 eV off."}, "notes": ["Charges from +1 to −3 were calculated, in a supercell of 48 atoms whose images lie 10.4 Å apart. There, at one mean-value k-point, away from Γ, VASP relaxed 18 defect structures with PBEsol, and then, with r²SCAN, the best at each charge that the defect held. A relaxation stops, often at its first step in the second functional, once it is predicted to gain under 4 meV more in the first or 8 meV in the second, and that gain is counted. One that runs out of steps may have up to 50 meV left. The size correction (after Kumagai and Oba) uses a static permittivity of 12.3 to 12.4 by axis.", "O₂ is taken as no richer than at 1000 K and 1 bar, and all else is at 0 K.", "The remaining notes are on the crystal's structure and ground state.", "The gap in r²SCAN is typically 20 to 30% too narrow, by our tests."], "caution": "Some of these results are doubtful; see the notes after them.", "values": {"host_band_gap_eV": 1.85, "stable_charges": [1, -1], "further_charges_may_be_stable": true, "transition_levels": [{"charges": "+1/-1", "above_valence_band_eV": 1.01, "below_conduction_band_eV": 0.84}], "formation_energy_with_fermi_level_at_valence_band_top_eV": {"+1": 1.44, "0": 2.53, "-1": 3.47, "-2": 5.59, "-3": 7.33}, "formation_energy_with_fermi_level_in_mid_gap_eV": 2.37, "growth_for_these_energies": {"favours_the_defect": "most", "chemical_potentials_from_elements_at_0_K_eV": {"O": -3.54, "As": -0.91}, "in_equilibrium_with": ["the phases into which the crystal would decompose, in its place", "solid GaP from the Materials Project", "solid GaO from our own calculations"]}, "capture_of_a_carrier": {"charge_before": -1, "captures": "hole", "zero_phonon_line_eV": 0.94, "relaxation_energy_eV": 0.62, "mean_phonon_energy_meV": 16, "huang_rhys_factor": 38.5, "classical_barrier_to_nonradiative_capture_eV": 0.04, "emission_peak_if_radiative_eV": null, "emission_width_at_300_K_eV": null}}, "structure": {"cell": {"a": 3.93, "c": 19.261}, "sites": [["Ga", "3a", 0, 0, 0], ["Ga", "3a", 0, 0, 0.4952], ["As", "3a", 0, 0, 0.6224], ["P", "3a", 0, 0, 0.1226]], "relaxed_in": "r²SCAN", "starting_structure": "a calculated one from the Materials Project"}, "ground_state": {"method": "r²SCAN", "program": "our DFT code", "energy_above_hull_meV_per_atom": 10, "magnetic_order": "none"}, "notes_on_the_results": {"notes": ["Aligned by the mean electrostatic potential, HSE06's valence-band top lies 0.20 eV below r²SCAN's, and its conduction-band bottom 0.21 eV above r²SCAN's, whose gap is 1.45 eV with the supercell's settings. Unless it is said below, a deep level stays put while those edges move, so its depth changes by that edge's shift.", "The level (+1/−1) takes more than one electron at once, but there the charge 0 lies 0.07 eV higher, so near that a negative U isn't shown.", "At a charge of +1, it has 4 Ga at 2.14 to 2.24 Å, where As had 4 Ga at 2.42 to 2.45 Å. At a charge of −1, it has 3 Ga at 1.93 to 2.09 Å, where As had 4 Ga at 2.42 to 2.45 Å (of which 1 Ga is now 2.90 Å away), and lies 0.8 Å off the site, and one Ga atom has moved 0.9 Å towards the defect's site.", "At a charge of −3 it or the atoms near it can rearrange, but the best such structure that was found misses being stable by 0.15 eV where it comes nearest: it has 3 Ga at 1.88 to 2.07 Å, where As had 4 Ga at 2.42 to 2.45 Å (of which 1 Ga is now 2.98 Å away), and lies 1.1 Å off the site, and 3 Ga atoms have moved 0.7 to 0.8 Å towards the defect's site.", "These energies put the crystal 10 meV per atom above its competing phases of other formulas, which is within the functional's error, so it is taken as level with them, which narrows the chemical potentials' range or fixes them.", "At a charge of −1 the defect can capture a hole from the valence-band top, which frees 0.94 eV. The atoms then move, by 9.1 amu^½ Å in mass-weighted distance, and give 0.62 eV to phonons, so the emission peaks at 0.33 eV. Of that relaxation, 0.03 eV is the correction for the cell's size, mostly for the ions' polarisation beyond it. The motion and its forces are only those within the cell. By the forces that set off that motion, the phonons' mean energy is 16 meV, and so the Huang–Rhys factor is 39. That makes the band 0.23 eV wide at half its height in the cold, and 0.43 eV at 300 K. The two states' parabolas cross 0.04 eV up, which is the classical barrier to capture without light. Any error in HSE06's gap passes into these energies. This capture is at the level (0/−1), 0.94 eV above the valence-band top and 0.91 eV below the conduction-band bottom. That isn't among the levels above, since the state at a charge of 0 misses being stable by 0.07 eV where it comes nearest. In that state, with one unpaired electron and 44% of the atoms' spin on four Ga, it has 4 Ga at 2.11 to 2.22 Å, where As had 4 Ga at 2.42 to 2.45 Å. Stiff modes rule the phonons' mean energy, so the Huang–Rhys factor is a lower bound. By these energies so much of what the capture frees goes to phonons that it would hardly give light, so its peak and width are only for information. In our tests in GaN, this method's emission peaks were 0.15 to 0.9 eV too low.", "The size correction reaches 1.6 eV, so the energy at a charge of −3 is less sure. Only the nearest neighbours are listed, so longer bonds may be left out.", "The remaining notes are on the crystal's structure and ground state.", "Another structure of this formula, one from Alexandria in space group I-42d, lies 6 meV per atom below the crystal."]}, "run_times": {"this_property": ["Our DFT code, r²SCAN single point (4 atoms, 108 k-points): 2 s on 4 vCPUs (AMD EPYC 9R45).", "Our DFT code, HSE06 single point with band energies (4 atoms, 196 k-points, bands at 1 k-point): 16 s on 16 vCPUs (AMD EPYC).", "Our DFT code, r²SCAN single point with band energies (4 atoms, 256 k-points, bands at 4 k-points): 5 s on 4 vCPUs (Intel Xeon 6975P-C).", "Our DFT code, r²SCAN DFPT Γ-point phonons, permittivity and Born charges with their ground state (4 atoms, 256 k-points, 864-point k-mesh for the density and further k-points of its own for the field's response): 1.8 min on 4 vCPUs (AMD EPYC).", "pydefect, finite-size charge corrections, 20 runs: 2 to 3 s each on 4 vCPUs, summing to 45 s.", "Its runs, timed or not, include those on the perfect crystal, and any on an element, but not those behind its hull of competing phases."]}}